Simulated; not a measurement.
{"series": "Core levels after a step on several surfaces: first SiH₂I₂ binds at X–H and loses I as HI; and in this step H₂O replaces the grafted group's I with OH, releasing HI", "what_changes": "the surface", "about": "These values are gathered from the members' own records, and the series may have further members that aren't given here. A pair of members is compared in the methods that have both. The methods disagree on it if two put it in opposite orders, each by more than any stated margin, and it's otherwise too close to tell if one is within that margin. Signs are counted likewise. A percentage is null where the mean size is within the margin. Agreement between methods doesn't show that they're right.", "quantities": [{"quantity": "Si 2p3/2 binding energy from the clean face's vacuum level, in eV", "methods_and_checks": ["Plane-wave PAW DFT in VASP 6.6.1, as the difference of total energies with and without a core hole, corrected on a surface for the hole's periodic images. Each functional takes the same structure, which r²SCAN+rVV10 in our DFT code relaxed, mostly from a learned potential's proposal. Each element's binding energies are tied to one measured line, so the functionals' agreement on their size shows little, and it's their changes between members that test them. The runs have a frozen core, and on our test molecules r²SCAN's 2p shifts of Al, Si, P and S were on average 6 to 7% larger than all-electron PySCF's, by up to 0.6 eV, and some metals' were off by as large a share or more. A small shift whose initial- and final-state parts nearly cancel can be off by a larger one. A member with unlike atoms of an element gives the sort that its note names. Unless the quantity names an element, that atom can be of another element from one member to the next, as the one that binds comes first. Outside metals each face has its own zero, its vacuum level, so a change of binding energy between faces includes that of their potentials, and spectra wouldn't show it as it stands. Members can differ in their site and coverage, and their own records have the known errors."], "members": [{"member": "amorphous SiO₂ with 4.1 OH per nm²", "note": "2p3/2 of Si in H3OSi, bonded to 2 H and O, and to O of the surface; its sort is unchecked against measurements", "r²SCAN": 107.9, "HSE06": 107.93, "PBEsol": 107.76}, {"member": "α-cristobalite SiO₂(101) with 4.9 single silanols per nm²", "note": "2p3/2 of Si in H3OSi, bonded to 2 H and O, and to O of the surface; its sort is unchecked against measurements", "r²SCAN": 107.83, "HSE06": 107.87, "PBEsol": 107.7}], "agreement": {"margin": 0.1, "all methods": {"on_each_member's_sign": {"agree": 2, "disagree": 0}, "on_each_pair's_order": {"agree": 0, "disagree": 0, "too_close_to_tell": 1}}, "HSE06 against r²SCAN": {"on_each_member's_sign": {"agree": 2, "disagree": 0}, "on_each_pair's_order": {"agree": 0, "disagree": 0, "too_close_to_tell": 1}, "mean_difference": 0.035, "mean_absolute_difference_as_percent_of_the_mean_size": 0.0, "mean_absolute_difference_in_changes_between_members_as_percent_of_their_mean_size": null}, "PBEsol against r²SCAN": {"on_each_member's_sign": {"agree": 2, "disagree": 0}, "on_each_pair's_order": {"agree": 0, "disagree": 0, "too_close_to_tell": 1}, "mean_difference": -0.135, "mean_absolute_difference_as_percent_of_the_mean_size": 0.1, "mean_absolute_difference_in_changes_between_members_as_percent_of_their_mean_size": null}}}, {"quantity": "O 1s binding energy from the clean face's vacuum level, in eV", "methods_and_checks": ["Plane-wave PAW DFT in VASP 6.6.1, as the difference of total energies with and without a core hole, corrected on a surface for the hole's periodic images. Each functional takes the same structure, which r²SCAN+rVV10 in our DFT code relaxed, mostly from a learned potential's proposal. Each element's binding energies are tied to one measured line, so the functionals' agreement on their size shows little, and it's their changes between members that test them. The runs have a frozen core, and on our test molecules r²SCAN's 2p shifts of Al, Si, P and S were on average 6 to 7% larger than all-electron PySCF's, by up to 0.6 eV, and some metals' were off by as large a share or more. A small shift whose initial- and final-state parts nearly cancel can be off by a larger one. A member with unlike atoms of an element gives the sort that its note names. Unless the quantity names an element, that atom can be of another element from one member to the next, as the one that binds comes first. Outside metals each face has its own zero, its vacuum level, so a change of binding energy between faces includes that of their potentials, and spectra wouldn't show it as it stands. Members can differ in their site and coverage, and their own records have the known errors."], "members": [{"member": "amorphous SiO₂ with 4.1 OH per nm²", "note": "1s of O in H3OSi, bonded to H and Si; its sort is unchecked against measurements", "r²SCAN": 538.38, "HSE06": 538.34, "PBEsol": 538.35}, {"member": "α-cristobalite SiO₂(101) with 4.9 single silanols per nm²", "note": "1s of O in H3OSi, bonded to H and Si; its sort is unchecked against measurements", "r²SCAN": 538.41, "HSE06": 538.39, "PBEsol": 538.4}], "agreement": {"margin": 0.1, "all methods": {"on_each_member's_sign": {"agree": 2, "disagree": 0}, "on_each_pair's_order": {"agree": 0, "disagree": 0, "too_close_to_tell": 1}}, "HSE06 against r²SCAN": {"on_each_member's_sign": {"agree": 2, "disagree": 0}, "on_each_pair's_order": {"agree": 0, "disagree": 0, "too_close_to_tell": 1}, "mean_difference": -0.03, "mean_absolute_difference_as_percent_of_the_mean_size": 0.0, "mean_absolute_difference_in_changes_between_members_as_percent_of_their_mean_size": null}, "PBEsol against r²SCAN": {"on_each_member's_sign": {"agree": 2, "disagree": 0}, "on_each_pair's_order": {"agree": 0, "disagree": 0, "too_close_to_tell": 1}, "mean_difference": -0.02, "mean_absolute_difference_as_percent_of_the_mean_size": 0.0, "mean_absolute_difference_in_changes_between_members_as_percent_of_their_mean_size": null}}}, {"quantity": "shift from the substrate's own line, of a surface atom that the species has changed, in eV", "methods_and_checks": ["Plane-wave PAW DFT in VASP 6.6.1, as the difference of total energies with and without a core hole, corrected on a surface for the hole's periodic images. Each functional takes the same structure, which r²SCAN+rVV10 in our DFT code relaxed, mostly from a learned potential's proposal. Each element's binding energies are tied to one measured line, so the functionals' agreement on their size shows little, and it's their changes between members that test them. The runs have a frozen core, and on our test molecules r²SCAN's 2p shifts of Al, Si, P and S were on average 6 to 7% larger than all-electron PySCF's, by up to 0.6 eV, and some metals' were off by as large a share or more. A small shift whose initial- and final-state parts nearly cancel can be off by a larger one. A member with unlike atoms of an element gives the sort that its note names. Unless the quantity names an element, that atom can be of another element from one member to the next, as the one that binds comes first. Outside metals each face has its own zero, its vacuum level, so a change of binding energy between faces includes that of their potentials, and spectra wouldn't show it as it stands. Members can differ in their site and coverage, and their own records have the known errors."], "members": [{"member": "amorphous SiO₂ with 4.1 OH per nm²", "note": "1s of surface O bonded to Si, and to Si of the species; its sort is unchecked against measurements", "r²SCAN": -0.06, "HSE06": -0.06, "PBEsol": -0.03}, {"member": "α-cristobalite SiO₂(101) with 4.9 single silanols per nm²", "note": "1s of surface O bonded to Si, and to Si of the species; its sort is unchecked against measurements", "r²SCAN": 0.0, "HSE06": -0.02, "PBEsol": 0.03}], "agreement": {"margin": 0.1, "all methods": {"on_each_member's_sign": {"agree": 0, "disagree": 0, "too_close_to_tell": 2}, "on_each_pair's_order": {"agree": 0, "disagree": 0, "too_close_to_tell": 1}}, "HSE06 against r²SCAN": {"on_each_member's_sign": {"agree": 0, "disagree": 0, "too_close_to_tell": 2}, "on_each_pair's_order": {"agree": 0, "disagree": 0, "too_close_to_tell": 1}, "mean_difference": -0.01, "mean_absolute_difference_as_percent_of_the_mean_size": null, "mean_absolute_difference_in_changes_between_members_as_percent_of_their_mean_size": null}, "PBEsol against r²SCAN": {"on_each_member's_sign": {"agree": 0, "disagree": 0, "too_close_to_tell": 2}, "on_each_pair's_order": {"agree": 0, "disagree": 0, "too_close_to_tell": 1}, "mean_difference": 0.03, "mean_absolute_difference_as_percent_of_the_mean_size": null, "mean_absolute_difference_in_changes_between_members_as_percent_of_their_mean_size": null}}}]}